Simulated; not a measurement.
{"formula": "Rb2UCl6", "space_group": "C2/m", "property": "refractive index and optical absorption", "method": {"name": "r²SCAN+U by independent particles, moved to HSE06's gap, without excitons, local fields, phonons or spin–orbit coupling", "program": "dft", "known_error": "We have no test on magnets, and in our tests on 54 other crystals with direct gaps over 1.2 eV, it missed the refractive index measured below the gap by 3% on average."}, "notes": ["In a magnet one shift for all transitions is crude, and those within an ion's own shell, which colour many such crystals, are missing. With uranium, spin–orbit coupling could lower the edge by anything from almost nothing to about 1.2 eV, and no value from this spectrum is corrected for that. If p, d or f levels of uranium form a band edge, spin–orbit coupling mixes them, which can brighten a weak or forbidden transition, though not one that parity forbids. r²SCAN+U misplaces the f levels of uranium, so the transitions from or to them are unreliable.", "Spin–orbit coupling, which is left out, splits a partly filled f shell, and may change the gap and this spectrum markedly.", "The onsets share the error of HSE06's gap. We have no test on such magnets, and in our tests on four magnetic dioxides of actinides HSE06 missed the measured gap by 0.3 eV on average.", "Coordinates of k are in the reciprocal axes of the conventional cell.", "The remaining notes are on the crystal's structure and ground state.", "The ground state's moments on uranium are the spins alone, without the orbital moments that spin–orbit coupling brings. The real moments on uranium, and their order, may be quite different, or they may vanish.", "In our tests on UO₂, CeO₂ and CeF₃, the gap in r²SCAN+U was about 1 to 3 eV too narrow (against the measured gaps in Chen and Kaltsoyannis, J. Phys. Chem. C 126, 11426, 2022; Lukens et al., Chemical Science, 2023; and Itoh et al., Journal of Luminescence, 2009).", "With spin–orbit coupling a gap in r²SCAN+U is usually too narrow, so it needn't be nearer the real one than the gap without.", "r²SCAN+U can choose the wrong magnetic order, or give one to a crystal that really has none."], "caution": "The crystal's structure or ground state is in some doubt; see the notes after the results.", "values": {"refractive_index_at_long_wavelengths": 1.67, "electronic_permittivity": 2.78, "refractive_index_at_589_nm": 1.69, "birefringence_at_long_wavelengths": 0.005, "birefringence_at_589_nm": 0.005, "abbe_number": 37, "onset_of_direct_absorption_at_1_per_μm_eV": 4.95, "onset_above_band_gap_eV": 1.73, "onset_of_direct_absorption_at_10_per_μm_eV": 5.55, "direct_absorption_at_589_nm_per_μm": 0, "efficiency_of_an_ideal_solar_cell_0.5_μm_thick_by_direct_absorption_percent": 0.3}, "structure": {"cell": {"a": 12.886, "b": 7.355, "c": 7.649, "beta": 125.59}, "sites": [["Rb", "4i", 0.2416, 0, 0.7363], ["U", "2a", 0, 0, 0], ["Cl", "4i", 0.2464, 0, 0.1785], ["Cl", "8j", 0.0365, 0.2485, 0.2782]], "relaxed_in": "r²SCAN+U (U = 1 eV on uranium)", "starting_structure": "a calculated one, made by putting other elements into a structure from the Materials Project or the Crystallography Open Database and relaxing it with the learned potential PET-OMat"}, "ground_state": {"method": "r²SCAN+U", "program": "dft", "energy_above_hull_meV_per_atom": 0, "magnetic_order": "ferromagnetic", "kind_of_order_is_decided_in_this_method": false}, "notes_on_the_results": {"notes": ["Every transition is moved up by 1.38 eV, which makes the least direct gap 3.28 eV, as in HSE06. The band gap in HSE06 is 3.22 eV, and without phonons nothing is absorbed between the two.", "The transition across r²SCAN+U's least direct gap, at the zone-boundary point k = (1, 0, −0.5), is forbidden or nearly so: its Kane energy 2|p|²/m is under 0.01 eV. No transition at that point up to 3.0 eV higher has a mean Kane energy of 1 eV.", "Direct absorption that is under 1 per μm, but can still matter in a thick piece, begins at the least direct gap of 3.28 eV.", "The polarisations' onsets lie close together: their spread, from where one reaches 1 per μm to where all do, is 0.04 eV.", "Up to 10 eV, the mean ε₂, smoothed by 0.1 eV, has 5 peaks, of which the lowest in energy and the most prominent are 0.52 at 5.1 eV, 1.7 at 5.8 eV, 1.2 at 6.8 eV and 3.7 at 8.1 eV.", "The remaining notes are on the crystal's structure and ground state.", "The magnetic order is undecided, since the lowest states are too close to rank with confidence. The spins lie 7.4 Å or more apart and hardly couple, so they would be paramagnetic at all but the lowest temperatures.", "The gap depends on the order: in r²SCAN+U and on the same k-points, another state, with opposed spins and no net moment, has a gap that is 0.09 eV wider."]}, "run_times": {"this_property": ["HSE06 single point with band energies, 2 runs (9 atoms, 3×3×3 k-mesh, bands at 7 k-points, spin-polarised): 2.2 to 6.0 min each on 16 vCPUs.", "PBEsol+U single point, 2 runs (9 atoms, 2×2×2 k-mesh, spin-polarised): 14 to 61 s each on 4 vCPUs (Intel Xeon).", "PBEsol+U search for the lowest filling of the orbitals (9 atoms, 2×2×2 k-mesh, spin-polarised, light settings): 1.7 min on 4 vCPUs (Intel Xeon).", "r²SCAN+U single point with independent-particle optics, 2 runs (9 atoms, 128 k-points, spin-polarised): 43 s (1 k-point for the optics, 31 empty bands) and 4.7 min (64 empty bands, k·p interpolation between the k-points) on 16 vCPUs (Intel Xeon).", "Together these used 3.8 vCPU-hours."]}}